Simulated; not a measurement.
{"formula": "Cu2Ga2Te3S", "space_group": "C2", "property": "electric field gradients and quadrupole couplings", "method": {"name": "r²SCAN+rVV10", "program": "dft", "known_error": "In our tests on 74 crystals, 83 quadrupole couplings of various elements lay typically 10% from the measured ones, and within 25% four times in five, though small ones can be far off."}, "notes": ["The gradients are for atoms at rest. Vzz is the tensor's principal value of largest size. A coupling is the size of eQVzz/h, for the isotope's tabulated quadrupole moment Q (Stone, IAEA, INDC(NDS)-0833, 2021). A site's number counts its element's sites in the structure's order.", "Spin–orbit coupling is left out, which can move the gradients at and beside Te. In our tests it moved some heavy elements' by next to nothing, and Bi's in Bi₂Se₃ by over half.", "The remaining notes are on the crystal's structure and ground state.", "r²SCAN+rVV10 puts Cu's and Ag's filled d levels too high, so such a compound's gap is typically 0.6 to 1.1 eV too narrow, and can close."], "caution": "Some of these results are doubtful; see the notes after them.", "values": {"sites": {"Cu": {"Vzz_1e21_V_per_m2": -1.93, "asymmetry": 0.82, "Vzz_axis": "towards a neighbouring S", "isotope": "63Cu", "quadrupole_coupling_size_MHz": 10.2, "highest_NQR_line_MHz": 5.67}, "Ga": {"Vzz_1e21_V_per_m2": -0.85, "asymmetry": 0.88, "isotope": "69Ga", "quadrupole_coupling_size_MHz": 3.5, "highest_NQR_line_MHz": 1.96}, "Te1": {"Vzz_1e21_V_per_m2": -29.0, "asymmetry": 0.52}, "Te2": {"Vzz_1e21_V_per_m2": -27.1, "asymmetry": 0.81}, "S": {"Vzz_1e21_V_per_m2": -6.78, "asymmetry": 0.9, "isotope": "33S", "quadrupole_coupling_size_MHz": 11.4, "highest_NQR_line_MHz": 6.41}}}, "structure": {"cell": {"a": 12.885, "b": 5.837, "c": 5.816, "beta": 116.17}, "sites": [["Cu", "4c", 0.113, 0, 0.8357], ["Ga", "4c", 0.1194, 0.4545, 0.3866], ["Te", "2a", 0, 0.7312, 0], ["Te", "4c", 0.2495, 0.7221, 0.7656], ["S", "2b", 0, 0.2252, 0.5]], "relaxed_in": "r²SCAN+rVV10", "starting_structure": "a calculated one, made by putting other elements into a structure from the Materials Project or the Crystallography Open Database and relaxing it with the learned potential PET-OMat"}, "ground_state": {"method": "r²SCAN+rVV10", "program": "dft", "energy_above_hull_meV_per_atom": 29, "magnetic_order": "none"}, "notes_on_the_results": {"notes": ["By Löwdin's projections, Cu's d orbitals hold 9.83 electrons, and dxy + dx²−y² − (dxz + dyz)/2 − dz² is +0.02, with z along the axis of Vzz. These counts move charge from anions to cations, so they compare only between sites with like neighbours, and to about 0.03 electron. A positive imbalance makes Vzz more positive, but uneven p orbitals, which aren't counted, often outweigh it.", "Where the asymmetry is near 1, Vzz's sign and axis say little."]}, "run_times": {"this_property": ["r²SCAN+rVV10 single point with electric field gradients (8 atoms, 200 k-points): 33 s on 4 vCPUs (AMD EPYC).", "r²SCAN+rVV10 single point (8 atoms, 200 k-points): 39 s on 4 vCPUs (AMD EPYC).", "Together these used 4.8 vCPU-minutes."]}}